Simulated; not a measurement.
{"formula": "BaPr2Sc2O7", "space_group": "P4_2/mnm", "property": "Bader charges", "method": {"name": "r²SCAN, with Bader's analysis of the density", "program": "our DFT code", "known_error": "In our tests on ten compounds of lanthanides with 4f in the core, our DFT code's charge on the lanthanide was 0.03 to 0.08 e higher than VASP's, and no other element's differed by more."}, "notes": ["A Bader charge is not an oxidation state: in a salt it's usually smaller, and in an alloy it also counts how the atoms share the space.", "Our own script averages the atoms' charges, and gives any maximum of the density on a bond between two like atoms of a non-metal or metalloid to those atoms.", "The remaining notes are on the crystal's structure and ground state.", "Pr is calculated as trivalent, with its 4f electrons held in the core, so their moment and levels are left out. Its PAW file is pslibrary's, regenerated with an added f projector that was set by agreement with VASP.", "Pr's filled 4f level can really lie above the anions' bands, and narrow the gap greatly.", "The gap in r²SCAN is usually too narrow, unless a real 4f level lies inside it."], "structure": {"cell": {"a": 5.812, "c": 20.51}, "sites": [["Ba", "4f", 0.2408, 0.2408, 0], ["Pr", "8j", 0.2278, 0.2278, 0.1836], ["Sc", "8j", 0.2436, 0.2436, 0.3996], ["O", "4e", 0, 0, 0.0939], ["O", "4e", 0, 0, 0.3736], ["O", "4g", 0.283, 0.717, 0], ["O", "8h", 0, 0.5, 0.1116], ["O", "8j", 0.3087, 0.3087, 0.2918]], "relaxed_in": "r²SCAN", "starting_structure": "a calculated one from the Materials Project"}, "values": {"mean_charges_e": {"Ba": 1.55, "Pr": 2.17, "Sc": 2.06, "O": -1.43}, "mean_basin_volumes_Å3": {"Ba": 22.7, "Pr": 17.5, "Sc": 8.1, "O": 14.2}}, "ground_state": {"method": "r²SCAN", "program": "our DFT code", "energy_above_hull_meV_per_atom": 0, "magnetic_order_without_4f_moments": "none"}, "run_times": {"this_property": ["Our DFT code, r²SCAN single point with Bader charges (48 atoms, 64 k-points): 29 s on 16 vCPUs (AMD EPYC)."]}}